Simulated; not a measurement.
{"formula": "Mg3P2", "space_group": "Ia-3", "property": "point defect", "of": {"defect": "N on P's site", "site": ["P", "8a", 0, 0, 0]}, "method": {"name": "HSE06 supercell at one k-point, with the atoms held where r²SCAN left them after a search in PBEsol, and corrected for its size", "program": "VASP 6.6.1, with our DFT code for the band gap and the permittivities, and pydefect 0.10.1 for the correction", "known_error": "This sort of defect wasn't checked systematically, but donors' levels deeper than 0.1 eV were 0.3 eV from measured ones on average, and anion vacancies' 0.5 eV; it binds localised holes less deeply than our study in r²SCAN, by up to 2 eV in the widest gaps."}, "notes": ["An electron that might trap itself beside it wasn't sought. Only the nearest neighbours are listed, so longer bonds may be left out.", "The remaining notes are on the crystal's structure and ground state.", "The gap in r²SCAN is typically 20 to 30% too narrow, by our tests."], "structure": {"cell": {"a": 12.011}, "sites": [["Mg", "48e", 0.1038, 0.1362, 0.6299], ["P", "8a", 0, 0, 0], ["P", "24d", 0.2737, 0, 0.25]], "relaxed_in": "r²SCAN", "starting_structure": "a measured one from the Crystallography Open Database"}, "values": {"host_band_gap_eV": 2.24, "stable_charges": [0], "transition_levels": []}, "ground_state": {"method": "r²SCAN", "program": "our DFT code", "energy_above_hull_meV_per_atom": 0, "magnetic_order": "none"}, "notes_on_the_results": {"notes": ["Charges from +2 to −2 were calculated, in a supercell of 80 atoms whose images lie 12.0 Å apart. There, at one mean-value k-point, away from Γ, VASP relaxed 17 defect structures with PBEsol, and then, with r²SCAN, the best at each charge that the defect held. A relaxation stops, often at its first step in the second functional, once it is predicted to gain under 4 meV more in the first or 8 meV in the second, and that gain is counted. One that runs out of steps may have up to 50 meV left. The size correction (after Kumagai and Oba) uses a static permittivity of 11.0. Of two sites it is on the one that is lowest at a charge of 0, by 0.05 eV in PBEsol. Its other charges were started only there, and on another site its levels may differ.", "VASP then ran HSE06 on two of the defect's structures and on the perfect cell, with the atoms held. Those are the states that were stable in r²SCAN or might become so, and the hybrid hasn't tested any other charge. The valence-band top is the perfect cell's highest level, moved by r²SCAN's step from its k-point to the true top, and the gap of 2.2 eV is HSE06's by our DFT code.", "The defect is neutral at every Fermi level, with no level found in the gap. No positive state was found to be stable in the gap (though the crossing (+1/0) lies only 0.11 eV inside the valence band). No negative state was found to be stable in the gap.", "Counting from the valence-band top, the study from r²SCAN's energies, in the same gap, has (+1/0) at 0.06 eV. That study's energy at a charge of +1 isn't plain r²SCAN's, whose self-interaction tends to spread a carrier. The trapped hole's energy is taken from its orbital, as calculated in the same structure without that carrier.", "At a charge of 0, it has 6 Mg at 2.29 Å, where P had 6 Mg at 2.58 Å."]}, "run_times": {"this_property": ["Our DFT code, r²SCAN single point (40 atoms, 3×3×3 k-mesh): 14 s on 4 vCPUs (AMD EPYC).", "Our DFT code, HSE06 single point (40 atoms, 3×3×3 k-mesh): 93 s on 32 vCPUs (AMD EPYC).", "Our DFT code, r²SCAN single point with band energies (40 atoms, 3×3×3 k-mesh, bands at 4 k-points): 8 s on 16 vCPUs (AMD EPYC).", "Our DFT code, r²SCAN DFPT Γ-point phonons, permittivity and Born charges with their ground state (40 atoms, 3×3×3 k-mesh, further k-points of its own for the field's response): 2.4 min on 16 vCPUs (AMD EPYC).", "pydefect, finite-size charge corrections, 17 runs: 2 to 4 s each on 4 vCPUs (AMD EPYC), summing to 46 s.", "Its runs, timed or not, include those on the perfect crystal, and the semilocal search for the defect's structures."]}}